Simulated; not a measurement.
{"formula": "Li3Co2H9", "space_group": "P6_3/mmc", "property": "spin–orbit splittings at the band edges", "method": {"name": "r²SCAN with spin–orbit coupling", "program": "dft", "known_error": "In our tests on 11 semiconductors with no atom heavier than tellurium, r²SCAN's split-off energies were typically 5% under the measured ones (in Carrier and Wei, arXiv:cond-mat/0403409), while its gaps are usually too narrow, and its spin splittings have had only one test against measurement (Sakano et al., arXiv:1205.3005)."}, "notes": ["The bands, and so the gap, were made self-consistent with spin–orbit coupling, with no atom moved.", "The crystal has an inversion, which with time reversal keeps every level twofold, so no band's spins are split.", "The remaining notes are on the crystal's structure and ground state.", "The gap in r²SCAN is typically 20 to 30% too narrow, by our tests.", "r²SCAN puts the magnetic metals Cr, Fe and Co too low in energy beside many of their compounds, so this crystal's energy above the hull may be too high."], "structure": {"cell": {"a": 4.469, "c": 11.908}, "sites": [["Li", "2b", 0, 0, 0.25], ["Li", "4f", "1/3", "2/3", 0.0668], ["Co", "4f", "1/3", "2/3", 0.6588], ["H", "6h", 0.5051, 0.0102, 0.25], ["H", "12k", 0.1835, 0.367, 0.5818]], "relaxed_in": "r²SCAN", "starting_structure": "a calculated one from the Alexandria database"}, "values": {"r²SCAN_gap_without_the_coupling_eV": 1.43, "r²SCAN_gap_with_the_coupling_eV": 1.42, "valence_top_at": "M", "conduction_bottom_at": "K", "valence_spin_splitting_meV": 0, "valence_spin_splitting_coefficient_α_eV_Å": 0, "conduction_spin_splitting_meV": 0, "conduction_spin_splitting_coefficient_α_eV_Å": 0}, "ground_state": {"method": "r²SCAN", "program": "dft", "energy_above_hull_meV_per_atom": 58, "magnetic_order": "none"}, "notes_on_the_results": {"notes": ["Without the coupling, neither edge is a threefold level that lies clear of the other bands, so no split-off energy is given."]}, "run_times": {"this_property": ["r²SCAN+SOC single point with band energies (28 atoms, 50 k-points, with a search for the band edges over many further k-points): 13 s on 16 vCPUs (Intel Xeon)."]}}